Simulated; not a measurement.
{"formula": "Y2FeAl4Ge2", "space_group": "I4/mmm", "property": "magnetic ground state among collinear orders", "method": {"name": "r²SCAN", "program": "dft", "known_error": "On metals of V to Ni other than oxides and halides in our tests, it told rightly whether a magnet has a net moment or is an antiferromagnet in 82 of 96, made strong magnets' net moments 14% too large on average, and gave moments to 13 of 22 that have no magnetic order."}, "notes": ["The moments are spins alone, and a site's is that within a sphere whose radius is about 0.4 of its atom's shortest bond.", "r²SCAN can give a metal moments that are too large, or that the real one lacks, and can choose the wrong order."], "caution": "Some of these results are doubtful; see the notes after them.", "values": {"magnetic_order": "antiferromagnetic", "kind_of_order_is_decided_in_this_method": true, "net_moment_μB_per_formula_unit": 0.0, "site_moments_μB": {"Fe": [1.18, -1.18]}, "list_of_orders": [{"order": "parallel spins (0.3 μB on Fe)", "energy_meV_per_magnetic_atom": -5.2}, {"order": "no moments", "energy_meV_per_magnetic_atom": 0}]}, "structure": {"cell": {"a": 4.13, "c": 19.572}, "sites": [["Y", "4e", 0, 0, 0.1835], ["Fe", "2a", 0, 0, 0], ["Al", "8g", 0, 0.5, 0.0656], ["Ge", "4e", 0, 0, 0.3364]], "relaxed_in": "r²SCAN", "starting_structure": "a calculated one from the Materials Cloud three-dimensional crystals database, as copied in the data set Massive Atomic Diversity"}, "ground_state": {"method": "r²SCAN", "program": "dft", "energy_above_hull_meV_per_atom": 0}, "notes_on_the_results": {"notes": ["By their coarse meshes of k-points, the list's energies can be several meV off.", "Spins are opposed in all of the Fe–Fe pairs at 4.13 Å and in none at 5.84 Å. The spins form alternating (110) layers, 2.9 Å apart.", "This is the lowest state found from seven collinear starts. The list's distances and energies, per Fe, are from rougher runs with fewer k-points, on the structure relaxed from parallel spins. With the two compared states relaxed and with the full k-points, this state lies 48 meV per Fe below parallel spins."]}}